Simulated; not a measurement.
{"formula": "SmCrB4", "space_group": "Pbam", "property": "Bader charges", "method": {"name": "r²SCAN, with Bader's analysis of the density", "program": "our DFT code", "known_error": "In our tests on ten compounds of lanthanides with 4f in the core, our DFT code's charge on the lanthanide was 0.03 to 0.08 e higher than VASP's, and no other element's differed by more."}, "notes": ["Sites are numbered by element in the order of the structure's list, and are given only where an element's atoms differ by 0.05 e or more.", "A Bader charge is not an oxidation state: in a salt it's usually smaller, and in an alloy it also counts how the atoms share the space.", "Our own script averages the atoms' charges, and gives any maximum of the density on a bond between two like atoms of a non-metal or metalloid to those atoms.", "Electrons between the atoms, as in an electride, count as an atom's unless the density has a maximum there.", "The remaining notes are on the crystal's structure and ground state.", "Sm is calculated as trivalent, with its 4f electrons held in the core, so their moment and levels are left out. Its PAW file is pslibrary's, regenerated with an added f projector that was set by agreement with VASP.", "r²SCAN can give a metal moments that are too large, or that the real one lacks, and can choose the wrong order."], "values": {"mean_charges_e": {"Sm": 1.61, "Cr": 0.9, "B": -0.63}, "charges_of_unlike_sites_e": {"B1": -0.62, "B2": -0.65, "B3": -0.59, "B4": -0.64}, "mean_basin_volumes_Å3": {"Sm": 15.0, "Cr": 9.7, "B": 9.2}}, "structure": {"cell": {"a": 6.007, "b": 11.62, "c": 3.521}, "sites": [["Sm", "4g", 0.1228, 0.1515, 0], ["Cr", "4g", 0.1252, 0.4176, 0], ["B", "4h", 0.0254, 0.6894, 0.5], ["B", "4h", 0.112, 0.5457, 0.5], ["B", "4h", 0.14, 0.9675, 0.5], ["B", "4h", 0.2206, 0.8163, 0.5]], "relaxed_in": "r²SCAN", "starting_structure": "a calculated one from the Materials Project"}, "ground_state": {"method": "r²SCAN", "program": "our DFT code", "energy_above_hull_meV_per_atom": 0, "magnetic_order_without_4f_moments": "antiferromagnetic"}, "run_times": {"this_property": ["Our DFT code, r²SCAN single point with Bader charges (24 atoms, 360 k-points, spin-polarised): 1.8 min on 16 vCPUs (AMD EPYC)."]}}